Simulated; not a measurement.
{"material": "amorphous Si₆₂H₃₈ at 1.868 g/cm³", "family": "covalent amorphous films", "design": {"base": "Si", "second": "H", "second_percent": 38, "third": null, "third_percent": 0, "fourth": null, "fourth_percent": 0, "packing": 88}, "nominal_atomic_percent": {"H": 38.0, "Si": 62.0}, "method": "One cell of this glass, which learned potentials quenched from the melt and DFT then relaxed. One cell's values scatter about the glass's. Springs hindered gas molecules from forming while it was hot, and where there is Si they also hinder any O from bonding to C or H. The density is an input. So fast a quench leaves far more dangling bonds than a real film has, and the composition may really crystallise or unmix. VASP then calculated the cells in r²SCAN+rVV10 at one k-point, without spin. A cell counts as relaxed if no force is over 0.15 eV/Å. A learned potential proposes how the ions follow a strain or a field, and directions in which it slides are pinned. That can leave one cell's modulus a fifth too high. The moduli are Voigt's averages, an upper bound. Neighbours are counted within 0.4 Å of the sum of their covalent radii but not across four-membered rings, and their means are over the atoms other than hydrogen. The mean bond length averages each kind of bond's median, and leaves out bonds to hydrogen. The formation energy is from the elements' crystals and molecules, whose runs had their own cutoff and k-meshes, with no correction. The electrons' responses are plain r²SCAN's. The spectrum is of independent electrons on a finer mesh, with the empty bands raised by HSE06's shift. The index is at 633 nm, from ε∞ in a finite field, with that spectrum's dispersion. A defect's absorption can pull a cell's index below √ε∞.", "check_against_measurements": {"summary": "Against measurements on deposited films, at their measured densities, this method's mean error, and its root-mean-square error in a change, were: Young's modulus 15% high and 31% (9 cases, and 4 with no value); index 31% high and 76% (10 cases, and 7 with no value); dielectric constant κ 4% low and 23% (13 cases, and 1 with no value). Over amorphous materials of all sorts, they were 1% high and 2% for 50 bond lengths, and 1% high and 13% for 53 coordination numbers. The index did no better than predicting no change. No formation energy or thermal conductivity was compared.", "properties": {"Young's modulus": {"bar": "missed, with an error in a change of 31%, against a bar of 22% and 143% for predicting no change", "least_change_taken_as_resolved": "37%"}, "dielectric constant κ": {"bar": "missed, with an error in a change of 23%, against a bar of 15% and 40% for predicting no change", "least_change_taken_as_resolved": "27%"}, "mean bond length": {"bar": "missed, with an error in a change of 2.7% among films, against a bar of 2% and 22% for predicting no change", "least_change_taken_as_resolved": "4%"}, "mean coordination number": {"bar": "missed, with an error in a change of 13% (15% among films), against a bar of 10% and 69% for predicting no change", "least_change_taken_as_resolved": "17%"}}, "failed": {"refractive index": "an error in a change of 76%, against a bar of 3.5% and 18% for predicting no change"}}, "atoms_in_the_cell": {"H": 52, "Si": 85}, "density_g_per_cm3": 1.868, "youngs_modulus_gpa": 62.586, "mean_coordination": 3.965, "mean_bond_length_angstrom": 2.354, "formation_energy_ev_per_atom": 0.191, "pressure_gpa": 0.212, "bulk_modulus_gpa": 41.678, "shear_modulus_gpa": 25.04, "hse06_gap_between_levels_at_gamma_ev": 0.562, "failures": ["It gave no response to a field. Its gap in r²SCAN is under 0.25 eV, which is too narrow for a finite field."], "structure_from_the_learned_potential": {"cubic_cell_side_angstrom": 12.944, "positions_angstrom": {"H": [[2.591, 7.79, 0.001], [1.378, 5.561, 9.497], [6.262, 0.183, 4.451], [8.9, 12.723, 3.827], [9.701, 1.408, 8.399], [8.037, 10.829, 4.684], [11.667, 5.707, 2.774], [8.172, 1.913, 3.562], [6.366, 11.703, 7.442], [2.141, 10.489, 12.865], [0.783, 4.342, 6.968], [9.229, 12.74, 6.84], [0.776, 11.164, 1.774], [10.478, 5.646, 4.875], [11.734, 7.672, 1.817], [2.003, 10.889, 5.761], [10.934, 1.314, 0.312], [10.104, 3.506, 4.867], [0.585, 0.645, 2.629], [0.871, 2.272, 1.21], [7.727, 4.93, 3.217], [3.788, 3.155, 7.202], [6.621, 10.519, 1.773], [0.39, 1.85, 11.339], [12.108, 11.655, 5.23], [2.934, 0.432, 6.739], [3.091, 9.379, 1.847], [11.169, 6.218, 7.157], [2.765, 6.867, 10.97], [4.089, 11.385, 0.971], [5.715, 0.0, 9.333], [5.667, 2.197, 8.327], [7.304, 5.718, 7.515], [3.751, 11.009, 10.0], [12.703, 7.059, 8.554], [2.825, 0.912, 1.876], [2.41, 12.751, 3.945], [9.036, 1.702, 5.584], [7.695, 0.381, 8.594], [1.959, 2.495, 5.759], [9.478, 4.59, 7.575], [0.053, 0.058, 12.269], [10.191, 0.324, 1.905], [0.123, 0.547, 4.852], [5.374, 10.436, 4.184], [5.188, 0.569, 6.547], [9.345, 7.037, 6.42], [1.382, 10.205, 3.576], [7.806, 3.735, 5.971], [9.987, 4.118, 2.768], [11.058, 0.678, 6.035], [11.1, 8.248, 9.039]], "Si": [[10.114, 12.566, 10.947], [10.326, 3.265, 10.885], [10.976, 2.79, 0.121], [6.191, 10.837, 11.586], [10.795, 1.412, 9.611], [3.669, 10.699, 8.537], [1.537, 9.714, 4.969], [8.065, 2.878, 10.524], [5.234, 5.2, 4.809], [0.377, 12.264, 8.152], [12.453, 8.993, 5.922], [4.967, 4.507, 0.921], [1.957, 0.936, 3.09], [9.365, 3.784, 1.466], [8.774, 5.794, 0.418], [12.238, 11.748, 12.002], [6.386, 7.64, 2.852], [4.23, 1.552, 11.71], [5.432, 2.649, 2.175], [6.794, 7.003, 8.074], [4.735, 2.943, 4.384], [0.897, 2.494, 10.089], [4.607, 4.688, 9.9], [7.728, 2.245, 2.181], [3.383, 7.976, 10.2], [2.407, 2.869, 4.382], [5.907, 1.233, 5.443], [5.983, 10.37, 7.994], [8.035, 0.768, 11.565], [4.684, 6.058, 2.617], [12.646, 1.569, 8.314], [4.331, 2.846, 8.554], [9.676, 6.694, 11.34], [9.459, 10.917, 9.427], [7.91, 7.874, 1.102], [9.496, 6.748, 4.975], [7.703, 7.53, 10.204], [4.954, 0.797, 0.843], [12.491, 4.501, 3.043], [7.31, 0.426, 0.786], [2.938, 1.411, 9.733], [6.854, 4.812, 10.411], [4.674, 9.086, 11.872], [4.534, 6.665, 8.585], [6.422, 7.597, 12.229], [0.61, 7.674, 7.509], [0.168, 10.721, 9.96], [12.344, 3.431, 6.912], [1.861, 9.217, 8.976], [9.733, 11.386, 7.181], [1.497, 5.054, 4.08], [12.517, 8.228, 0.672], [3.772, 6.324, 6.358], [7.437, 11.058, 0.637], [0.095, 3.514, 0.974], [2.645, 12.706, 8.035], [1.489, 4.87, 12.59], [8.132, 1.788, 8.474], [10.238, 12.562, 3.211], [11.628, 0.846, 4.676], [7.841, 2.274, 6.224], [0.536, 4.816, 10.475], [10.688, 10.334, 2.613], [5.925, 0.097, 10.81], [5.411, 8.979, 4.519], [8.685, 9.931, 5.686], [1.543, 5.784, 6.321], [3.217, 8.107, 4.8], [6.66, 5.322, 12.599], [7.41, 9.937, 9.842], [1.581, 6.989, 0.737], [11.53, 3.158, 4.695], [6.751, 8.793, 6.473], [11.98, 11.144, 6.626], [11.156, 9.445, 9.924], [10.473, 8.852, 4.521], [11.183, 5.265, 10.169], [3.407, 10.103, 0.592], [2.536, 6.775, 2.926], [10.879, 4.976, 7.898], [12.529, 10.525, 1.147], [7.386, 6.034, 4.175], [9.329, 9.68, 0.791], [10.752, 8.608, 12.079], [3.648, 3.979, 12.011]]}}, "structure_relaxed_by_dft": {"cubic_cell_side_angstrom": 12.944, "positions_angstrom": {"H": [[2.579, 7.764, 12.937], [1.415, 5.532, 9.503], [6.35, 0.198, 4.356], [8.938, 12.765, 3.89], [9.806, 1.465, 8.295], [8.027, 10.815, 4.674], [11.668, 5.774, 2.829], [8.256, 2.003, 3.604], [6.419, 11.728, 7.413], [2.119, 10.242, 0.041], [0.825, 4.341, 6.97], [9.251, 12.719, 6.774], [0.791, 11.192, 1.767], [10.506, 5.635, 4.88], [11.705, 7.695, 1.832], [2.013, 10.887, 5.772], [10.924, 1.343, 0.233], [10.121, 3.509, 4.936], [0.474, 0.731, 2.653], [0.731, 2.287, 1.179], [7.738, 4.89, 3.23], [3.041, 3.242, 7.473], [6.629, 10.509, 1.781], [0.144, 1.894, 11.356], [12.1, 11.615, 5.188], [3.004, 0.528, 6.859], [3.224, 9.094, 1.886], [11.226, 6.229, 7.102], [2.752, 6.871, 10.979], [4.032, 11.235, 1.125], [5.791, 0.103, 9.34], [5.194, 2.293, 7.896], [7.37, 5.724, 7.518], [3.829, 10.982, 10.047], [12.767, 7.029, 8.564], [2.554, 1.222, 1.585], [2.515, 12.791, 3.592], [9.012, 1.706, 5.571], [7.901, 0.202, 8.628], [1.856, 2.413, 5.688], [9.546, 4.542, 7.543], [0.151, 0.062, 12.277], [10.232, 0.376, 1.937], [0.161, 0.538, 4.886], [5.335, 10.419, 4.22], [5.17, 0.413, 6.442], [9.354, 7.047, 6.429], [1.382, 10.198, 3.563], [7.747, 3.69, 6.101], [10.03, 4.16, 2.756], [11.063, 0.698, 6.064], [11.117, 8.252, 9.017]], "Si": [[10.175, 12.588, 10.934], [10.275, 3.338, 10.855], [10.899, 2.829, 0.087], [6.183, 10.903, 11.6], [10.829, 1.484, 9.619], [3.728, 10.73, 8.567], [1.553, 9.716, 4.962], [8.047, 2.78, 10.52], [5.249, 5.175, 4.801], [0.398, 12.282, 8.104], [12.462, 8.984, 5.912], [5.019, 4.501, 0.91], [1.909, 1.027, 2.906], [9.34, 3.829, 1.481], [8.757, 5.805, 0.382], [12.298, 11.776, 11.984], [6.409, 7.632, 2.857], [4.299, 1.523, 11.869], [5.43, 2.602, 2.15], [6.839, 6.981, 8.122], [4.737, 2.911, 4.371], [0.858, 2.478, 10.173], [4.554, 4.627, 9.92], [7.736, 2.284, 2.234], [3.402, 7.971, 10.213], [2.404, 2.827, 4.357], [5.909, 1.166, 5.405], [6.031, 10.406, 7.992], [8.106, 0.74, 11.638], [4.701, 6.051, 2.591], [12.687, 1.588, 8.314], [3.984, 2.862, 8.568], [9.675, 6.734, 11.324], [9.499, 10.945, 9.418], [7.899, 7.886, 1.076], [9.514, 6.731, 4.981], [7.751, 7.654, 10.193], [4.901, 0.61, 1.024], [12.463, 4.534, 3.036], [7.293, 0.485, 0.826], [2.898, 1.32, 9.949], [6.834, 4.689, 10.304], [4.707, 9.084, 11.867], [4.572, 6.637, 8.632], [6.44, 7.579, 12.18], [0.634, 7.685, 7.508], [0.185, 10.73, 9.918], [12.402, 3.465, 6.907], [1.914, 9.234, 8.953], [9.74, 11.369, 7.156], [1.511, 5.012, 4.047], [12.505, 8.251, 0.693], [3.833, 6.304, 6.387], [7.433, 11.113, 0.665], [0.01, 3.559, 0.947], [2.671, 12.737, 8.112], [1.48, 4.879, 12.619], [8.219, 1.643, 8.499], [10.263, 12.593, 3.236], [11.668, 0.858, 4.71], [7.813, 2.212, 6.275], [0.545, 4.821, 10.491], [10.685, 10.361, 2.608], [5.963, 0.167, 10.831], [5.428, 8.96, 4.541], [8.681, 9.907, 5.67], [1.591, 5.846, 6.251], [3.22, 8.086, 4.799], [6.671, 5.289, 12.492], [7.441, 10.004, 9.875], [1.556, 6.997, 0.745], [11.549, 3.175, 4.699], [6.759, 8.765, 6.502], [11.986, 11.137, 6.601], [11.175, 9.446, 9.911], [10.482, 8.843, 4.5], [11.196, 5.321, 10.156], [3.433, 9.94, 0.674], [2.547, 6.762, 2.911], [10.924, 5.007, 7.885], [12.544, 10.552, 1.142], [7.405, 6.011, 4.174], [9.315, 9.705, 0.783], [10.759, 8.638, 12.084], [3.643, 3.983, 12.037]]}}, "run_times": ["melt and quenches on learned NEPs in LAMMPS, and an anneal on PET-MAD-S 1.6, 6 runs (136 to 137 atoms): 5,197 to 5,344 s each on 4 vCPUs (AMD EPYC).", "r²SCAN+rVV10 relaxation in VASP, 6 runs (136 to 137 atoms): 430 to 752 s each on 16 vCPUs (AMD EPYC, Intel Xeon).", "r²SCAN response to a field in VASP, with no result, 2 runs: 49 to 116 s each on 16 vCPUs (AMD EPYC).", "r²SCAN+rVV10 elastic constants in VASP, 6 runs (136 to 137 atoms): 609 to 1,675 s each on 16 vCPUs (AMD EPYC).", "HSE06 levels in VASP, 4 runs (136 to 137 atoms): 72 to 143 s each on 16 vCPUs (AMD EPYC, Intel Xeon).", "r²SCAN optical spectrum in VASP, 4 runs (136 to 137 atoms): 355 to 662 s each on 16 vCPUs (AMD EPYC, Intel Xeon).", "r²SCAN response to a field in VASP, 2 runs (136 to 137 atoms): 759 to 1,070 s each on 16 vCPUs (AMD EPYC).", "r²SCAN+rVV10 force constants in VASP, 2 runs (136 to 137 atoms): 711 to 903 s each on 16 vCPUs (AMD EPYC)."]}